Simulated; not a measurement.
{"formula": "SmScO3", "space_group": "Pnma", "property": "the band gap in LAK, TASK, mTASK or HLE17, semilocal stand-ins for a hybrid", "method": {"name": "a meta-GGA made for gaps, starting from the crystal as relaxed in r²SCAN", "program": "VASP 6.6.1", "settings": {"functional": "LAK"}, "run_in": "LAK", "in_general": "Each meta-GGA is self-consistent on the ground state's structure and magnetic order, without spin–orbit coupling. In our tests against measured gaps, mean errors for s–p semiconductors and wide-gap insulators were: TASK +0.1 and −0.5 eV, mTASK +0.4 and +0.5, LAK −0.2 and −2.4, HLE17 −0.3 and −1.7, and r²SCAN −0.6 and −2.5. All were low for oxides with empty d shells, and TASK averaged −0.7 in oxides and fluorides. VASP gives the levels, and our own scripts find the band edges. Any check in GPAW calls Libxc through a wrapper of our own for LAK and HLE17, and makes some of its PAW files afresh.", "caveats": ["Our PAW files hold the 4f electrons of Sm in the core, as those of a trivalent ion, so its 4f moments and levels are left out unless a method treats that shell by name."]}, "values": {"band_gap_in_LAK_in_eV": 5.16, "excess_of_the_least_direct_gap_over_the_band_gap_in_LAK_in_eV": 0}, "structure": {"cell": {"a": 5.774, "b": 7.966, "c": 5.513}, "sites": [["Sm", "4c", 0.0603, 0.25, 0.4825], ["Sc", "4a", 0, 0, 0], ["O", "4c", 0.4542, 0.25, 0.6167], ["O", "8d", 0.1971, 0.5612, 0.6952]], "relaxed_in": "r²SCAN", "starting_structure": "a measured one from the Crystallography Open Database"}, "notes_on_the_results": {"notes": ["Band gap in LAK, by VASP, on the structure that r²SCAN gave: 5.16 eV, direct, at Γ.", "Band gap in r²SCAN itself, by our DFT code in the ground state: 4.99 eV, direct, at Γ."]}, "run_times": {"this_calculation": ["VASP, LAK ground state and band-edge search (20 atoms, 36 k-points): 9.4 min on 16 vCPUs (AMD EPYC)."]}}